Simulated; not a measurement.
{"material": "amorphous SiO₂/largely crystalline HfO₂ with an oxide layer of 75% Ba and 25% Ta", "family": "dipole layers between amorphous silica and largely crystalline hafnia", "design": {"dopant": "Ta", "codopant": "Ba", "share": 75}, "added_cations_1e14_per_cm2": {"Ba": 5.44, "Ta": 1.81}, "method": "Learned potentials made this structure. NEP89 quenched the two films, and PET-MAD relaxed them, and then, with every mass set to 25 u, melted the middle of the stack at 5000 K, held it at 3200 K for 4.5 ps, cooled it to 1400 K in 9 ps and then to 100 K, and relaxed it. r²SCAN at 500 eV (PAW, Γ point, dipole correction) then relaxed it for up to 12 steps, towards 0.12 eV/Å. Atoms tagged 0 stayed where the potentials put them, and those tagged 2 moved as one body. The undoped stacks' and crystalline oxides' values were calculated beforehand in the DFT code, with the same PAW files. A threshold shift is the vacuum step of a blank, which is the same stack with a layer of HfO₂, less this stack's.", "check_against_measurements": "This method missed its check: for six elements, differences between mean shifts were 0.32 V off, where 0.25 was allowed and predicting no change gives 0.44. That supports a large change's direction, and not its size. The other quantities are unchecked. No measured shift was compared for Ba.", "limits": "There is no silicon channel, gate metal or fixed charge, and the layer was put at the interface by hand. The potentials have no explicit long-range electrostatics. PET-MAD's energies favour large dipoles more than r²SCAN's do, so it probably exaggerates differences between layers. The slab's free faces can set its gap. The melt's height is fixed by an assumed volume for each oxide, which the added thickness mostly repeats.", "note": "This is one small glass. Its step scatters from glass to glass by 0.6 to 1.2 V, depending on the layer, so only the mean of many is a prediction. A state's shares are as the DFT code divides it among the atoms, and another division would give other shares.", "zero_of_the_shifts": "The blank only adds HfO₂ to HfO₂, which should shift nothing, yet its vacuum step lies 0.26 ± 0.05 V from that of the stack with no layer, for an unknown cause. So the zero of these shifts is unsure by about that much, and those from the blank were mostly more negative than the measured ones.", "threshold_shift_of_all_cells_V": {"mean": -1.09, "standard_error": 0.079, "cells": 127, "mean_from_the_stack_with_no_layer": -0.825}, "r2SCAN": {"vacuum_step_hafnia_less_silica_eV": -1.249, "slab_gap_eV": 3.642, "highest_filled_state_shares": {"O": 0.94, "Si": 0.05, "Hf": 0.0, "Ta": 0.0, "Ba": 0.01}, "lowest_empty_state_shares": {"O": 0.38, "Si": 0.0, "Hf": 0.38, "Ta": 0.24, "Ba": 0.0}, "threshold_shift_V": -0.609, "largest_force_left_eV_per_angstrom": 0.138, "dopants": {"Ba": {"effective_coordination_number": 5.29, "oxygen_bond_angstrom": 2.694, "share_of_its_oxygens_on_Si": 0.56, "share_of_its_oxygens_on_Hf": 0.4}, "Ta": {"effective_coordination_number": 4.59, "oxygen_bond_angstrom": 1.911, "share_of_its_oxygens_on_Si": 0.0, "share_of_its_oxygens_on_Hf": 0.8}}, "Si_O_Si_bridges": 45, "oxygens_on_one_Si": 6, "O_O_bonds": 0}, "structure_from_the_learned_potentials": {"cell_angstrom": [10.5, 10.5, 30.0], "elements": "O O Si O Si O O O O O Si Si O O O O O O O Si O O Si O O O O O Si O O O O Si O Si O Si O O Si O O O Si O O O Si O Si Si Si Si Si O O O O O O O O O Si Si Si Si O Si O Si Hf O O O Hf Hf O O O O O O Hf Hf O O O O O O O O O O O O O O O Hf Hf O O Hf Hf O O Hf Hf O O O Hf O O Hf Hf Hf O Hf O O O O O Hf O O Hf Hf O Hf O O O O Hf Hf O O Hf Hf O O O Ta O O O Ba O Ba O Ba Ba Ba O O Ba O Ta", "tags": "0001001101111000001110110011010100000101011001001011111111001111100000001122122121212221211112212222221121111222212211221121211222112111121211121111111111111111111", "positions_angstrom": [[3.497, 2.172, 6.41], [4.709, 10.22, 8.737], [0.591, 2.062, 8.772], [7.47, 2.602, 9.566], [2.102, 1.363, 6.42], [1.678, 7.81, 5.313], [0.707, 2.257, 10.367], [5.12, 5.306, 13.086], [9.574, 1.588, 8.429], [7.447, 0.54, 13.109], [6.611, 3.928, 9.869], [9.762, 5.731, 12.109], [5.204, 3.618, 10.714], [1.025, 2.388, 5.755], [9.637, 4.157, 6.503], [4.038, 8.484, 5.965], [7.383, 0.137, 8.38], [5.687, 0.768, 6.57], [4.491, 10.219, 12.819], [5.369, 5.066, 11.543], [10.105, 6.508, 10.689], [10.448, 8.305, 9.046], [4.699, 1.001, 9.762], [6.967, 5.09, 11.001], [1.365, 6.654, 7.693], [8.922, 6.267, 8.124], [7.998, 7.802, 10.112], [2.321, 7.728, 9.98], [2.509, 8.99, 6.071], [0.877, 1.752, 15.205], [2.26, 10.498, 5.545], [1.927, 4.54, 11.38], [4.19, 7.248, 8.341], [8.236, 1.189, 9.248], [9.948, 6.637, 5.778], [6.011, 10.142, 7.712], [7.526, 5.428, 6.084], [3.944, 7.411, 9.932], [5.747, 3.474, 6.485], [3.964, 2.296, 13.238], [4.978, 2.168, 7.025], [8.346, 6.566, 12.571], [9.717, 4.182, 11.597], [4.911, 2.234, 8.668], [9.001, 5.64, 6.632], [8.742, 0.609, 10.696], [5.216, 6.1, 6.445], [1.629, 1.094, 7.969], [0.744, 3.521, 11.419], [0.963, 3.523, 8.132], [5.46, 9.606, 11.663], [9.336, 7.162, 9.412], [3.505, 1.028, 12.443], [0.843, 1.401, 13.646], [7.966, 7.921, 11.74], [4.44, 6.115, 10.696], [6.533, 8.513, 12.229], [10.024, 0.574, 13.208], [6.573, 4.87, 8.538], [2.074, 9.091, 7.623], [9.058, 9.042, 12.212], [5.899, 0.422, 10.774], [0.298, 6.054, 13.271], [3.446, 1.112, 10.783], [8.722, 0.191, 12.27], [6.244, 4.941, 6.931], [4.938, 7.596, 6.973], [1.471, 7.997, 8.618], [6.199, 8.6, 7.245], [1.042, 6.544, 6.094], [1.518, 5.007, 5.81], [0.704, 3.779, 6.53], [6.218, 3.605, 20.552], [7.923, 7.937, 20.198], [6.415, 6.444, 22.872], [9.915, 3.921, 22.682], [7.949, 1.365, 18.701], [8.165, 5.329, 23.164], [8.161, 9.208, 24.618], [6.114, 2.37, 18.669], [6.415, 3.92, 22.68], [1.09, 2.519, 20.886], [2.914, 6.444, 22.874], [9.554, 2.695, 18.642], [4.664, 5.33, 23.164], [1.163, 0.081, 23.15], [8.168, 6.769, 24.684], [5.403, 7.206, 17.643], [9.914, 1.201, 22.864], [6.273, 4.194, 16.052], [1.227, 4.038, 17.188], [9.351, 10.325, 18.699], [4.937, 5.251, 21.1], [4.662, 9.209, 24.622], [4.664, 6.768, 24.687], [0.034, 7.758, 19.828], [6.412, 9.172, 22.669], [4.663, 3.955, 24.633], [9.915, 6.446, 22.862], [4.662, 1.513, 24.679], [9.915, 9.175, 22.667], [6.415, 7.919, 24.255], [4.732, 6.234, 19.385], [4.383, 10.406, 20.982], [2.914, 9.17, 22.668], [5.126, 3.638, 17.487], [9.863, 3.38, 20.498], [7.966, 1.536, 16.74], [1.369, 0.124, 17.21], [1.163, 5.329, 23.163], [9.915, 7.917, 24.249], [1.165, 3.955, 24.635], [1.164, 1.513, 24.681], [6.143, 4.85, 18.917], [2.914, 7.918, 24.255], [2.913, 1.196, 22.863], [0.219, 5.15, 19.804], [5.358, 9.101, 17.344], [9.914, 2.662, 24.262], [6.414, 2.662, 24.261], [4.573, 2.624, 20.92], [2.912, 1.701, 20.634], [8.163, 3.955, 24.637], [3.871, 9.387, 15.945], [2.912, 3.92, 22.679], [3.353, 9.213, 18.504], [3.761, 2.617, 16.278], [4.662, 0.08, 23.148], [1.159, 6.768, 24.684], [6.414, 1.196, 22.866], [9.924, 9.547, 20.378], [1.708, 5.656, 18.393], [8.164, 1.513, 24.683], [3.057, 8.801, 20.395], [1.377, 10.192, 20.851], [7.97, 2.521, 20.596], [2.741, 6.807, 19.84], [1.163, 9.208, 24.621], [1.99, 2.159, 17.004], [8.164, 0.083, 23.149], [4.978, 7.973, 20.435], [8.313, 5.142, 20.913], [6.461, 9.314, 20.565], [2.914, 2.662, 24.258], [1.152, 8.872, 15.101], [0.866, 2.816, 12.912], [1.645, 7.243, 17.254], [9.084, 6.47, 19.701], [8.841, 6.124, 17.956], [2.883, 1.907, 18.732], [3.607, 4.956, 18.158], [5.864, 1.306, 14.842], [2.043, 0.486, 12.978], [9.094, 3.856, 16.471], [6.684, 9.136, 15.93], [1.203, 8.38, 12.586], [2.7, 4.509, 13.814], [6.36, 6.581, 15.018], [4.507, 8.67, 10.754], [8.154, 10.416, 21.063], [9.262, 9.984, 16.004], [6.444, 10.136, 18.755], [2.156, 9.036, 16.65]]}, "structure_after_r2SCAN": {"cell_angstrom": [10.5, 10.5, 30.0], "elements": "O O Si O Si O O O O O Si Si O O O O O O O Si O O Si O O O O O Si O O O O Si O Si O Si O O Si O O O Si O O O Si O Si Si Si Si Si O O O O O O O O O Si Si Si Si O Si O Si Hf O O O Hf Hf O O O O O O Hf Hf O O O O O O O O O O O O O O O Hf Hf O O Hf Hf O O Hf Hf O O O Hf O O Hf Hf Hf O Hf O O O O O Hf O O Hf Hf O Hf O O O O Hf Hf O O Hf Hf O O O Ta O O O Ba O Ba O Ba Ba Ba O O Ba O Ta", "tags": "0001001101111000001110110011010100000101011001001011111111001111100000001122122121212221211112212222221121111222212211221121211222112111121211121111111111111111111", "positions_angstrom": [[3.497, 2.172, 6.41], [4.709, 10.22, 8.737], [0.591, 2.062, 8.772], [7.473, 2.599, 9.579], [2.102, 1.363, 6.42], [1.678, 7.81, 5.313], [0.713, 2.26, 10.375], [5.092, 5.214, 13.095], [9.574, 1.588, 8.429], [7.482, 0.454, 13.048], [6.584, 3.913, 9.866], [9.793, 5.716, 12.107], [5.168, 3.586, 10.684], [1.025, 2.388, 5.755], [9.637, 4.157, 6.503], [4.038, 8.484, 5.965], [7.383, 0.137, 8.38], [5.687, 0.768, 6.57], [4.475, 10.139, 12.754], [5.316, 5.01, 11.546], [10.128, 6.439, 10.656], [10.448, 8.305, 9.046], [4.7, 0.998, 9.752], [6.918, 5.058, 11.014], [1.365, 6.654, 7.693], [8.922, 6.267, 8.124], [8.005, 7.75, 10.104], [2.326, 7.7, 9.963], [2.509, 8.99, 6.071], [0.82, 1.487, 15.207], [2.26, 10.498, 5.545], [1.978, 4.467, 11.492], [4.19, 7.248, 8.341], [8.236, 1.189, 9.248], [9.948, 6.637, 5.778], [6.011, 10.142, 7.712], [7.526, 5.428, 6.084], [3.946, 7.374, 9.924], [5.747, 3.474, 6.485], [4.055, 2.226, 13.154], [4.978, 2.168, 7.025], [8.346, 6.494, 12.543], [9.751, 4.147, 11.675], [4.911, 2.234, 8.668], [9.001, 5.64, 6.632], [8.761, 0.549, 10.654], [5.216, 6.1, 6.445], [1.629, 1.094, 7.969], [0.776, 3.473, 11.495], [0.963, 3.523, 8.132], [5.479, 9.568, 11.614], [9.351, 7.143, 9.412], [3.527, 0.977, 12.389], [0.856, 1.274, 13.624], [7.962, 7.855, 11.732], [4.398, 6.086, 10.719], [6.541, 8.478, 12.175], [10.067, 0.461, 13.114], [6.573, 4.87, 8.538], [2.074, 9.091, 7.623], [9.085, 8.952, 12.18], [5.897, 0.419, 10.761], [0.294, 6.096, 13.276], [3.423, 1.074, 10.738], [8.751, 0.097, 12.211], [6.244, 4.941, 6.931], [4.938, 7.596, 6.973], [1.471, 7.997, 8.618], [6.199, 8.6, 7.245], [1.042, 6.544, 6.094], [1.518, 5.007, 5.81], [0.704, 3.779, 6.53], [6.553, 3.112, 20.21], [8.244, 7.382, 19.909], [6.688, 5.86, 22.541], [10.188, 3.338, 22.351], [8.203, 0.772, 18.433], [8.437, 4.745, 22.833], [8.433, 8.624, 24.287], [6.352, 1.833, 18.434], [6.687, 3.336, 22.349], [1.446, 1.883, 20.534], [3.187, 5.86, 22.542], [10.019, 2.007, 18.292], [4.937, 4.746, 22.833], [1.436, -0.502, 22.819], [8.44, 6.185, 24.353], [5.55, 6.727, 17.391], [10.186, 0.617, 22.533], [6.189, 3.443, 15.858], [1.257, 3.831, 16.947], [9.564, 9.679, 18.362], [5.171, 4.699, 20.781], [4.934, 8.625, 24.291], [4.937, 6.185, 24.356], [0.228, 7.061, 19.239], [6.684, 8.588, 22.337], [4.935, 3.371, 24.302], [10.187, 5.863, 22.531], [4.935, 0.93, 24.348], [10.187, 8.591, 22.335], [6.688, 7.335, 23.924], [4.876, 5.722, 19.108], [4.646, 9.91, 20.661], [3.187, 8.586, 22.337], [5.054, 3.027, 17.38], [10.232, 2.723, 20.157], [8.158, 0.972, 16.496], [1.652, -0.152, 17.184], [1.436, 4.746, 22.832], [10.187, 7.333, 23.918], [1.438, 3.372, 24.304], [1.436, 0.929, 24.35], [6.226, 4.312, 18.566], [3.187, 7.334, 23.924], [3.186, 0.612, 22.532], [0.373, 4.572, 19.543], [5.596, 8.619, 17.062], [10.187, 2.079, 23.931], [6.686, 2.078, 23.929], [4.973, 2.079, 20.767], [3.364, 1.212, 20.333], [8.435, 3.371, 24.305], [4.13, 9.182, 15.733], [3.185, 3.336, 22.348], [3.629, 8.801, 18.259], [3.58, 2.321, 15.996], [4.935, -0.504, 22.817], [1.432, 6.184, 24.353], [6.686, 0.613, 22.535], [10.118, 8.828, 19.998], [1.804, 5.417, 18.125], [8.436, 0.929, 24.352], [3.294, 8.316, 20.133], [1.548, 9.478, 20.522], [8.309, 1.979, 20.214], [2.905, 6.378, 19.62], [1.435, 8.624, 24.29], [1.956, 1.891, 16.978], [8.436, -0.501, 22.818], [5.228, 7.44, 20.16], [8.417, 4.574, 20.591], [6.738, 8.727, 20.254], [3.186, 2.078, 23.927], [1.384, 8.779, 14.935], [0.85, 2.741, 12.989], [1.956, 6.966, 16.918], [9.23, 5.802, 19.33], [8.852, 5.442, 17.615], [3.39, 1.778, 18.463], [3.661, 4.585, 17.886], [5.831, 1.004, 14.774], [2.078, 0.437, 12.938], [9.222, 3.235, 16.109], [6.918, 8.487, 15.674], [1.364, 8.272, 12.476], [2.805, 4.312, 14.013], [6.662, 5.908, 15.059], [4.53, 8.642, 10.696], [8.425, 9.846, 20.725], [9.361, 9.421, 15.65], [6.723, 9.596, 18.465], [2.422, 8.816, 16.469]]}, "run_times": ["melt and quench of 2 cells with the learned potential PET-MAD, 64 runs (163 atoms): 2,052 to 5,131 s each on 4 vCPUs (AMD EPYC, Intel Xeon).", "r²SCAN relaxation, 128 runs (163 atoms): 124 to 1,197 s each on 16 vCPUs (AMD EPYC, Intel Xeon).", "HSE06 single point, 4 runs (163 atoms): 412 to 1,347 s each on 16 vCPUs (AMD EPYC, Intel Xeon)."]}